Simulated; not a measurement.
{"formula": "YCrTaO6", "space_group": "P-31c", "property": "magnetic ordering temperature, exchange couplings and magnons", "method": {"name": "r²SCAN+U (U = 1 eV on Cr) fit to collinear orders' energies, with a classical Monte Carlo", "program": "The DFT code and UppASD 6.0.2", "known_error": "On oxides and fluorides with a U it was mostly too low, and came within a quarter of the measured ordering temperature for 7 of 9 in our first test but only 1 of 11 in a second, where it gave 0.1 to 2 times the measured one, and it was far too high for a ferromagnetic iodide."}, "notes": ["The couplings are from the energies of collinear orders, with the relaxed crystal held. 10 runs were made, in cells of up to 36 atoms. The k-meshes have 48 to 108 points.", "The Curie–Weiss temperature is much rougher than an ordering temperature, and can have the wrong sign where couplings compete.", "A coupling's neighbours are the number of such pairs that an atom of its first site has, on average.", "With the same couplings, quantum spins S would have mean-field and Curie–Weiss temperatures (S + 1)/S times as large as these classical ones.", "With a U the couplings and magnons may still be too strong. Classical spins order too low, which can hide that in the temperature.", "The values leave out spin–orbit coupling.", "The remaining notes are on the crystal's structure and ground state.", "r²SCAN+U can choose the wrong magnetic order, or give one to a crystal that really has none."], "structure": {"cell": {"a": 5.099, "c": 9.709}, "sites": [["Y", "2b", 0, 0, 0], ["Cr", "2c", "1/3", "2/3", 0.25], ["Ta", "2d", "2/3", "1/3", 0.25], ["O", "12i", 0.0097, 0.366, 0.1404]], "relaxed_in": "r²SCAN+U (U = 1 eV on Cr)", "starting_structure": "a calculated one from the Open Quantum Materials Database"}, "values": {"curie_temperature_K": 20, "mean_field_temperature_K": 26, "curie_weiss_temperature_K": 26, "model_keeps_the_order": true, "magnon_bandwidth_meV": 9.1, "spin_wave_stiffness_meV_Å2": 31, "exchange_stiffness_pJ_per_m": 0.23, "mean_spins_with_what_they_induce_μB": {"Cr": 2.0}, "chief_couplings": [{"pair": "Cr–Cr", "distance_Å": 5.1, "neighbours": 6, "J_meV": 0.46}, {"pair": "Cr–Cr", "distance_Å": 5.68, "neighbours": 6, "J_meV": 0.67}, {"pair": "Cr–Cr", "distance_Å": 7.63, "neighbours": 6, "J_meV": -0.02}]}, "ground_state": {"method": "r²SCAN+U", "program": "dft", "energy_above_hull_meV_per_atom": 84, "magnetic_order": "ferromagnetic"}, "notes_on_the_results": {"notes": ["They are fitted to E = −Σ J e·e over pairs of unit vectors, so a positive J favours parallel spins. There are 3 couplings, out to 7.6 Å, which take in those of longer bonds. The fit misses the energies by 0.01 meV per spin, where those energies span 4.6 meV per spin.", "All of one atom's couplings add up to: Cr +6.70 meV.", "In the model this order is stable against every small turn, so no spiral, canting or other order lies lower.", "The magnons are from linear spin-wave theory without anisotropy. Their stiffness is the geometric mean of three principal values that run from 26 to 46 meV Å².", "The remaining notes are on the crystal's structure and ground state.", "In our tests on oxides of tetravalent or pentavalent Cr, so narrow a gap in r²SCAN with a U was typically a quarter of HSE06's. So it may be several times too narrow, though the only one that we could set against measurement was too wide."]}, "run_times": {"this_property": ["r²SCAN+U single point, 2 runs (18 atoms, 108 k-points, spin-polarised): 20 to 30 s each on 4 vCPUs (AMD EPYC).", "r²SCAN+U single point, 8 runs (36 atoms, spin-polarised): from 12 s (48 k-points) to 48 s (54 k-points) on 16 vCPUs (AMD EPYC), summing to 3.5 min.", "UppASD, classical Heisenberg Monte Carlo temperature scan with the model's ground state and spin waves (2 spins and 18 couplings per cell, supercells of some thousands of spins): 25 s on 16 vCPUs (AMD EPYC).", "Together these used 66 vCPU-minutes."]}}